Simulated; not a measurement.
{"formula": "LaO", "space_group": "Fm-3m", "property": "optical response and colour of a metal", "method": {"name": "r²SCAN", "program": "dft", "known_error": "In our tests on 21 metals, its reflectance near 633 nm missed the measured one by 4 percentage points in the median, but by 19 to 28 in copper, TiN and AuAl₂, and in an earlier test by 38 in VN."}, "notes": ["The spectrum is that of independent particles, without local fields or spin–orbit coupling. The free electrons' damping isn't calculated, but taken as 0.1 eV. The transitions between bands are smeared by 0.1 eV, and their lifetimes, which would smooth peaks and dips, are left out.", "A reflectance is a flat surface's at normal incidence, and the colour is that of its mirror reflection in daylight. They and ε are means over polarisations. The film is free-standing and has that mean ε, and the sunlight is AM1.5G. The sphere is far smaller than the wavelength, and a value for a range is a mean over photon energy. The dip is the lowest clear local minimum from 390 to 750 nm, and its place is only rough.", "r²SCAN misplaces the f levels of La, so the transitions from or to them are unreliable.", "The lowest plasmon is taken as the first energy at which ε₁ rises through zero with an ε₂ under 2, or under 5 if that zero is sharp. The strongest peak of energy loss can lie far higher."], "structure": {"cell": {"a": 5.149}, "sites": [["La", "4a", 0, 0, 0], ["O", "4b", 0.5, 0.5, 0.5]], "relaxed_in": "r²SCAN", "starting_structure": "a calculated one from the Materials Project"}, "values": {"unscreened_plasma_energy_of_free_electrons_eV": 6.67, "lowest_plasmon_eV": 2.87, "interband_onset_eV": 1.27, "width_of_clear_window_above_plasmon_eV": 0.0, "reflectance_percent": {"450 nm": 29, "550 nm": 75, "633 nm": 76, "650 nm": 77}, "permittivity_at_633_nm": {"ε1": -7.4, "ε2": 3.4}, "dip_in_reflectance": {"wavelength_nm": 410, "reflectance_percent": 13}, "interband_ε2": {"0.5 eV": 0.0, "0.75 eV": 0.0, "1 eV": 0.0, "1.25 eV": 0.83, "1.5 eV": 3.6, "2 eV": 2.7, "3 eV": 1.9, "5 eV": 0.71}, "plasmonic_quality_−ε1/ε2_at_633_nm": 2.2, "colour_CIELAB": {"L*": 88, "a*": -13, "b*": 39, "C*": 41}, "sunlight_absorbed_by_an_opaque_piece_percent": 25, "daylight_through_a_10_nm_film_percent": 73, "absorption_of_a_small_sphere_in_water_um2_per_um3": {"400 to 700 nm": 61, "700 to 1350 nm": 5.2}, "mean_interband_ε2_from_800_to_2500_nm": 0.79}, "ground_state": {"method": "r²SCAN", "program": "dft", "energy_above_hull_meV_per_atom": 13, "magnetic_order": "none"}, "notes_on_the_results": {"notes": ["With the transitions between bands, the lowest plasmon lies at 2.87 eV, where the mean ε₁ rises through zero and ε₂, with the free electrons' part, is 1.7.", "Up to 8 eV, the mean ε₂ of the transitions between bands has local peaks of 3.8 at 1.6 eV, 3.5 at 3.4 eV and 5.7 at 7.2 eV. It first reaches 1 at 1.27 eV. It is over 1 at the plasmon, so no clear window, in which it would stay under 1, opens there.", "Between 0.5 and 5 eV, a small sphere of it in water absorbs with its most prominent peak at 2.42 eV, where its cross-section for each volume is 177 μm² per μm³ and ε is −3.3 + 1.4i. The sphere's plasmon needs ε₁ near −3.5 and a small ε₂."]}, "run_times": {"this_property": ["r²SCAN single point with independent-particle optics (2 atoms, 12×12×12 k-mesh, 23 empty bands): 20 s on 4 vCPUs (AMD EPYC)."]}}